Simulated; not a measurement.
{"formula": "AgZnF3", "space_group": "R-3c", "property": "phonon spectrum", "method": {"name": "harmonic phonons by finite displacements in r²SCAN", "program": "Our DFT code for the forces and phonopy 4.13 for the interpolation, with our own scripts for the force constants and sums", "known_error": "In our tests of r²SCAN, 11 of 136 crystals with a measured structure had an imaginary mode, and in 7 crystals whose lowest mode was at 20i to 73i cm⁻¹, VASP's lay within 9 cm⁻¹ of it."}, "notes": ["The force constants are from frozen waves at 4 distinct wavevectors, on a superlattice that is at least 11 Å across.", "The LO–TO splitting is from Born charges and ε∞ found by perturbation theory in our DFT code with r²SCAN.", "The zone's boundary is listed only where a wave doubles the cell.", "The dispersion's lines are in the reciprocal axes of the conventional cell, and run from Γ up to the wave that doubles the primitive cell. A point with * is interpolated, which is least sure for the lowest branches, and can make a real mode imaginary. At ζ = 0 the longitudinal modes have their shift for that direction.", "A negative frequency is an imaginary one.", "Wavevectors q are in the reciprocal axes of the conventional cell.", "The remaining notes are on the crystal's structure and ground state.", "r²SCAN puts Cu's and Ag's filled d levels too high, so such a compound's gap is typically 1 to 2 eV too narrow, and can close."], "caution": "Some of these results are doubtful; see the notes after them.", "structure": {"cell": {"a": 5.628, "c": 13.583}, "sites": [["Ag", "6a", 0, 0, 0.25], ["Zn", "6b", 0, 0, 0], ["F", "18e", 0.4259, 0, 0.25]], "relaxed_in": "r²SCAN", "starting_structure": "a calculated one from the Alexandria database"}, "values": {"has_imaginary_modes": true, "most_imaginary_frequency_cm-1": -35, "most_imaginary_at": "Γ", "highest_frequency_cm-1": 514, "optical_frequencies_at_gamma_cm-1": [-35, -35, 55, 63, 93, 93, 95, 95, 138, 138, 150, 196, 210, 210, 214, 217, 244, 244, 257, 270, 270, 289, 289, 405, 429, 429, 514], "frequencies_at_zone_boundary_cm-1": {"q = (0, 1/2, 1)": [41, 49, 56, 61, 65, 74, 84, 92, 103, 110, 132, 146, 149, 150, 154, 199, 209, 220, 222, 229, 246, 266, 290, 293, 325, 409, 412, 423, 431, 479], "q = (1/2, 0, 1/2)": [42, 42, 49, 49, 70, 70, 89, 89, 99, 99, 154, 154, 168, 168, 178, 178, 190, 190, 222, 222, 247, 247, 303, 303, 360, 360, 374, 374, 496, 496], "q = (0, 0, 3/2)": [55, 55, 58, 58, 58, 58, 101, 101, 101, 101, 159, 159, 178, 178, 178, 178, 199, 199, 245, 245, 245, 245, 269, 269, 372, 372, 372, 372, 490, 490]}, "dispersion_cm-1": {"(ζ, 0, 0)": {"ζ = 0": [-35, -35, 0, 0, 0, 55, 63, 93, 95, 95, 100, 138, 141, 150, 196, 210, 214, 217, 226, 244, 257, 270, 270, 289, 289, 326, 405, 429, 479, 514], "ζ = 3/4*": [46, 50, 50, 64, 66, 67, 91, 92, 96, 104, 130, 161, 170, 172, 173, 183, 194, 213, 222, 230, 250, 255, 290, 294, 327, 370, 376, 416, 473, 496], "ζ = 3/2": [41, 49, 56, 61, 65, 74, 84, 92, 103, 110, 132, 146, 149, 150, 154, 199, 209, 220, 222, 229, 246, 266, 290, 293, 325, 409, 412, 423, 431, 479]}, "(ζ, ζ, 0)": {"ζ = 0": [-35, -35, 0, 0, 0, 55, 63, 93, 95, 95, 100, 138, 141, 150, 196, 210, 214, 217, 226, 244, 257, 270, 270, 289, 289, 326, 405, 429, 479, 514], "ζ = 1/3*": [42, 49, 53, 60, 62, 67, 84, 99, 104, 121, 133, 144, 146, 151, 180, 189, 201, 209, 223, 226, 239, 250, 308, 313, 335, 360, 387, 414, 479, 482], "ζ = 1/2": [41, 49, 56, 61, 65, 74, 84, 92, 103, 110, 132, 146, 149, 150, 154, 199, 209, 220, 222, 229, 246, 266, 290, 293, 325, 409, 412, 423, 431, 479]}, "(0, 0, ζ)": {"ζ = 0": [-35, -35, 0, 0, 0, 55, 85, 93, 93, 95, 95, 138, 138, 196, 210, 210, 214, 217, 244, 244, 253, 257, 270, 270, 289, 289, 429, 429, 462, 514], "ζ = 3/4*": [29, 29, 49, 49, 52, 59, 93, 93, 100, 102, 102, 147, 147, 195, 199, 206, 206, 210, 234, 234, 262, 263, 264, 264, 319, 319, 414, 414, 470, 508], "ζ = 3/2": [55, 55, 58, 58, 58, 58, 101, 101, 101, 101, 159, 159, 178, 178, 178, 178, 199, 199, 245, 245, 245, 245, 269, 269, 372, 372, 372, 372, 490, 490]}}, "density_of_states": {"bin_width_cm-1": 40, "percent_of_modes": [2, 18, 13, 10, 10, 12, 7, 7, 4, 4, 4, 3, 4], "percent_imaginary": 0.2}, "mean_frequency_cm-1": null, "zero_point_energy_meV_per_atom": null, "vibrational_entropy_J_per_K_mol_atoms": null, "isochoric_heat_capacity_J_per_K_mol_atoms": null}, "ground_state": {"method": "r²SCAN", "program": "our DFT code", "energy_above_hull_meV_per_atom": 0, "magnetic_order": "none"}, "notes_on_the_results": {"notes": ["There are imaginary modes at 1 of the 4 wavevectors that were calculated. The lowest calculated mode is 35i cm⁻¹ at Γ. It has 93% of its kinetic energy on F. F moves furthest. So the crystal would distort at 0 K, unless zero-point motion prevents it. Heat can make such a structure stable, which harmonic phonons can't show.", "The optical frequencies at Γ are without the shift of the longitudinal modes, which takes none above the highest.", "The sums over the modes don't count as values, since they need every mode to be real. With every imaginary mode, which is 0.2% of all, taken as a real one of the same size, the sums over the zone give a mean frequency of 203 cm⁻¹, a zero-point energy of 37.7 meV per atom, and at 298 K an entropy of 32.7 and a heat capacity of 22.5 J/(K·mol of atoms).", "The remaining notes are on the crystal's structure and ground state.", "Learned potentials relaxed some other structures of this formula and put them higher, and DFT didn't calculate them, so one may still be lower."]}, "run_times": {"this_property": ["Our DFT code, r²SCAN single point, 9 runs (10 atoms, 6×6×6 k-mesh): 10 to 25 s each on 4 vCPUs (AMD EPYC), summing to 3.3 min.", "Our DFT code, r²SCAN single point, 21 runs (20 atoms, 108 k-points): 10 to 17 s each on 16 vCPUs (AMD EPYC), summing to 5.0 min.", "Our DFT code, r²SCAN DFPT permittivity and Born charges with their ground state (10 atoms, 5×5×5 k-mesh, further k-points of its own for the field's response): 20 s on 16 vCPUs (AMD EPYC).", "phonopy, phonon spectrum and thermal properties from given force constants (10 atoms): 2 s on 4 vCPUs (AMD EPYC).", "phonopy, phonon density of states from given force constants (10 atoms): 2 s on 4 vCPUs (AMD EPYC).", "phonopy, phonon dispersion from given force constants (10 atoms): 2 s on 4 vCPUs (AMD EPYC).", "Together these used 99 vCPU-minutes."]}}